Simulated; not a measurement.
{"formula": "Cs4CeAc3S8", "space_group": "R-3m", "property": "refractive index and optical absorption", "method": {"name": "r²SCAN+rVV10 by independent particles, moved to HSE06's gap, without excitons, local fields, phonons or spin–orbit coupling", "program": "dft", "known_error": "We have no test on magnets, and in our tests on 54 other crystals with direct gaps over 1.2 eV, it missed the refractive index measured below the gap by 3% on average."}, "notes": ["Spin–orbit coupling, which is left out, splits a partly filled f shell, and may change the gap and this spectrum markedly.", "The onsets share the error of HSE06's gap. We have no test on such magnets, and in our tests on 44 magnetic insulators of 3d metals HSE06 missed the measured gap by 0.7 eV on average.", "The remaining notes are on the crystal's structure and ground state.", "r²SCAN leaves the 4f electron of trivalent Ce at the Fermi level, which can make an insulator a metal. A partly filled 4f shell has several states in r²SCAN, and a calculation can end in one that is up to 0.1 eV per atom above the lowest.", "r²SCAN+rVV10 can choose the wrong magnetic order, or give one to a crystal that really has none."], "caution": "Some of these results are doubtful; see the notes after them.", "values": {"refractive_index_at_long_wavelengths": 1.95, "electronic_permittivity": 3.79, "refractive_index_at_589_nm": 1.99, "refractive_index_at_589_nm_by_polarisation": {"across c": 2.01, "along c": 1.95}, "birefringence_at_long_wavelengths": 0.054, "birefringence_at_589_nm": 0.061, "abbe_number": 31, "onset_of_direct_absorption_at_1_per_μm_eV": 5.18, "onset_above_band_gap_eV": 2.0, "onset_of_direct_absorption_at_10_per_μm_eV": 5.32, "direct_absorption_at_589_nm_per_μm": 0, "efficiency_of_an_ideal_solar_cell_0.5_μm_thick_by_direct_absorption_percent": 0.5}, "structure": {"cell": {"a": 8.811, "c": 24.151}, "sites": [["Cs", "3a", 0, 0, 0], ["Cs", "9e", 0.5, 0, 0], ["Ce", "3b", 0, 0, 0.5], ["Ac", "9d", 0.5, 0, 0.5], ["S", "6c", 0, 0, 0.2321], ["S", "18h", 0.1621, 0.8379, 0.5639]], "relaxed_in": "r²SCAN+rVV10", "starting_structure": "a calculated one from the Alexandria database"}, "ground_state": {"method": "r²SCAN+rVV10", "program": "dft", "energy_above_hull_meV_per_atom": 6, "magnetic_order": "ferromagnetic", "kind_of_order_is_decided_in_this_method": false}, "notes_on_the_results": {"notes": ["Every transition is moved up by 2.22 eV, which makes the least direct gap 3.18 eV, as in HSE06. That is also its band gap. The calculated cell is nearly 4 copies of a smaller one, whose bands it folds together, so the least direct gap here may be an indirect gap of that smaller cell.", "The transition across r²SCAN+rVV10's least direct gap, at Γ in this cell's folded zone, is weak: its Kane energy 2|p|²/m is 0.02 eV, as a mean over polarisations (0.03 across c and 0.02 along c). That is summed over the 3 transitions within about 0.03 eV of the lowest. The first transition at that point whose mean Kane energy is 1 eV or more lies 2.01 eV higher.", "Direct absorption that is under 1 per μm, but can still matter in a thick piece, begins at the least direct gap of 3.18 eV.", "The polarisations' onsets lie close together: their spread, from where one reaches 1 per μm to where all do, is 0.01 eV.", "Up to 10 eV, the mean ε₂, smoothed by 0.1 eV, has peaks of 4.0 at 7.0 eV and 6.9 at 8.8 eV.", "Sunlight (AM1.5G) offers 1.1 mA/cm² above the band gap of 3.18 eV, of which a film 500 nm thick on a mirror, with no reflection at its front, absorbs 0.2. With only the radiative loss of a perfect absorber with that gap, a film's efficiency would be 0.5%. That is as uncertain as the absorption near the edge.", "The shift exceeds the gap that it corrects, so the strength of the absorption near the edge is uncertain. Where that absorption is strong, the index is uncertain too, even at long wavelengths. In a magnet one shift for all transitions is crude, and those within an ion's own shell, which colour many such crystals, are missing. r²SCAN+rVV10 misplaces the f levels of Ce, so the transitions from or to them are unreliable.", "The remaining notes are on the crystal's structure and ground state.", "The magnetic order is undecided, since the lowest states are too close to rank with confidence. The spins lie 8.8 Å or more apart and hardly couple, so they would be paramagnetic at all but the lowest temperatures.", "Beside the open 4f shell of trivalent Ce, the gap in r²SCAN+rVV10 usually opens at the 4f levels, and one of this size was typically a third of HSE06's in our tests."]}, "run_times": {"this_property": ["HSE06 single point (16 atoms, 2×2×2 k-mesh, spin-polarised): 85 s on 16 vCPUs (AMD EPYC).", "r²SCAN+rVV10 single point with independent-particle optics, 2 runs (16 atoms, 128 k-points, spin-polarised): 76 s (1 k-point for the optics, 75 empty bands) and 19 min (141 empty bands, k·p interpolation between the k-points) on 16 vCPUs (Intel Xeon).", "Together these used 5.8 vCPU-hours."]}}